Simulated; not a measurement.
{"formula": "Ca3MgIn12", "space_group": "P4/mmm", "property": "orbital make-up of the electronic states", "method": {"name": "r²SCAN, with Löwdin's projections of the states", "program": "our DFT code", "known_error": "In our tests on 61 crystals, our DFT code and VASP agreed within 0.05 eV on a centre and 1 point on a share nine times in ten, but another choice of orbitals often changes a share by 10 to 60% of itself, and typically moves a centre by 0.1 eV, or by 0.3 for an early metal's d and 0.7 for a metal's p."}, "notes": ["Our DFT code projects the states on free atoms' orbitals, made orthogonal by Löwdin's method, and our own script averages over energy, so counts and shares are approximate.", "A shell's centre is the mean energy of the middle 80% of its filled states, over all its element's atoms, and its marks are the means around their 10% and 90% points. Its count includes its share of the bonds, so a formally empty shell has one too.", "Energies are from the Fermi level, and states are counted down to −17 eV. A shell may have gaps between its marks, so its centre is a mean and needn't be a level. Weight in a distant band can pull a mark far out, and the centre too.", "Densities of states are of both spins, and are converged to about 5%, except beside narrow peaks and in dips. Those at the Fermi level are averaged over about 0.1 eV, so beside a steep edge they take in its tail.", "The rest of the states lies in shells that aren't named, such as most elements' outer s, or in no orbital, as between the atoms. Most metals' empty p shells aren't projected on, so their neighbours' counts and shares take in part of that weight.", "The empty d shell of Ca is projected on for the shares, and not for the counts.", "The d shell of Ca is wide enough to take in part of the neighbours' states, so its weight at the Fermi level can be too high.", "These states are calculated without spin–orbit coupling, which would split In 5p."], "values": {"filled_shells": {"In 5s": {"electrons_per_atom": 1.3, "centre_eV": -5.04, "lower_mark_eV": -8.2, "upper_mark_eV": -1.4}, "In 5p": {"electrons_per_atom": 2.1, "centre_eV": -2.9, "lower_mark_eV": -7.0, "upper_mark_eV": -0.5}}, "states_at_the_fermi_level_per_eV_per_atom": 0.39, "mean_states_per_eV_per_atom_in_ranges_from_the_fermi_level": {"−1.5 to 0 eV": 0.45, "−0.3 to 0 eV": 0.44, "0 to 0.3 eV": 0.39, "0 to 1.5 eV": 0.45}, "shares_at_the_fermi_level_percent": {"In 5p": 58, "Ca 3d": 18, "In 5s": 18, "the rest": 5}, "states_at_the_fermi_level_per_eV_per_atom_of_its_element": {"Ca 3d": 0.38, "In 5s": 0.094, "In 5p": 0.3}}, "structure": {"cell": {"a": 4.663, "c": 18.652}, "sites": [["Ca", "1a", 0, 0, 0], ["Ca", "2g", 0, 0, 0.2548], ["Mg", "1b", 0, 0, 0.5], ["In", "1c", 0.5, 0.5, 0], ["In", "1d", 0.5, 0.5, 0.5], ["In", "2h", 0.5, 0.5, 0.2482], ["In", "4i", 0, 0.5, 0.1268], ["In", "4i", 0, 0.5, 0.382]], "relaxed_in": "r²SCAN", "starting_structure": "a calculated one from the Alexandria database"}, "ground_state": {"method": "r²SCAN", "program": "our DFT code", "energy_above_hull_meV_per_atom": 27, "magnetic_order": "none"}, "notes_on_the_results": {"notes": ["Within 1.5 eV of the Fermi level the density of states, per eV and atom and averaged over about 0.1 eV, is highest (0.56) at +1.35 eV. Within 1.5 eV of the Fermi level it is lowest (0.35) at +0.05 eV."]}, "run_times": {"this_property": ["Our DFT code, r²SCAN single point with density of states, 2 runs (16 atoms, 192 k-points, 784-point k-mesh for the density of states): 36 to 41 s each on 16 vCPUs (AMD EPYC).", "Of these, the runs added for the analysis of the shells (methods run: r²SCAN) used 11 vCPU-minutes.", "Of these, the runs added for the analysis of the Fermi level (methods run: r²SCAN) used 9.6 vCPU-minutes.", "A calculation may also rest on runs that weren't added for it."]}}